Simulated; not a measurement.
{"formula": "CaRhIn2", "space_group": "Cmcm", "property": "plasma frequency and Fermi velocity", "method": {"name": "r²SCAN", "program": "The DFT code and BoltzTraP2 26.3.1", "known_error": "In our tests on 28 metals, its plasma frequencies missed the measured ones by 13% in the median and were mostly too high, most of all in the magnets Fe and FeSn, at 1.7 and 2.6 times the measured."}, "notes": ["BoltzTraP2 interpolated the bands from 505 irreducible k-points. The sums over the Fermi surface are at 300 K, without spin–orbit coupling. The plasma frequency is Drude's, unscreened. All electrons are taken to have one mean free path λ, which isn't calculated. Correlations that make electrons heavier are left out."], "values": {"plasma_frequency_eV": 4.65, "rms_fermi_velocity_1e5_m_per_s": 6.38, "resistivity_times_mean_free_path_1e-16_ohm_m2": 15.3, "lowest_plasma_frequency_eV": 3.36, "highest_plasma_frequency_eV": 5.22, "resistivity_times_mean_free_path_along_best_axis_1e-16_ohm_m2": 11.7, "resistivity_times_mean_free_path_along_worst_axis_1e-16_ohm_m2": 26.9}, "structure": {"cell": {"a": 4.357, "b": 10.37, "c": 7.864}, "sites": [["Ca", "4c", 0, 0.0635, 0.25], ["Rh", "4c", 0, 0.7838, 0.25], ["In", "8f", 0, 0.351, 0.0527]], "relaxed_in": "r²SCAN", "starting_structure": "a calculated one from the Alexandria database"}, "ground_state": {"method": "r²SCAN", "program": "dft", "energy_above_hull_meV_per_atom": 0, "magnetic_order": "none"}, "notes_on_the_results": {"notes": ["The plasma frequency is 5.22 eV along c, 5.14 along a and 3.36 along b, with a root mean square of 4.65. On their own k-mesh, these sums have 0.45 states per eV and atom at the Fermi level.", "The resistivity times λ is 11.7 × 10⁻¹⁶ Ω m² along a, 13.7 along c and 26.9 along b, with a harmonic mean of 15.3."]}, "run_times": {"this_property": ["r²SCAN single point with band energies (8 atoms, 240 k-points, bands at 90 k-points): 20 s on 4 vCPUs (AMD EPYC).", "r²SCAN single point with band energies, 4 runs (8 atoms, 240 k-points): from 12 s (bands at 228 k-points) to 17 s (bands at 320 k-points) on 16 vCPUs (AMD EPYC), summing to 57 s.", "BoltzTraP2, band interpolation and Boltzmann transport, 3 runs (8 atoms, 6 bands): from 6 s (90 irreducible k-points) to 9 s (505 irreducible k-points) on 4 vCPUs (AMD EPYC), summing to 24 s.", "Together these used 18 vCPU-minutes."]}}